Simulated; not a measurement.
{"material": "amorphous Zr₈₁Al₁₃La₆ oxide", "family": "amorphous high-κ oxides", "design": {"base": "Zr", "second": "Al", "second_percent": 13, "third": "La", "third_percent": 6, "fourth": null, "fourth_percent": 0, "nitrogen": 0}, "nominal_atomic_percent": {"Al": 4.48, "La": 2.07, "O": 65.58, "Zr": 27.88}, "method": "One cell of this glass, which learned potentials quenched from the melt and DFT then relaxed. One cell's values scatter about the glass's. Springs kept the hot anions from pairing. So fast a quench leaves more disorder than a real glass has, and the composition may really crystallise or unmix. VASP then calculated the cells in r²SCAN+rVV10 at one k-point, without spin. A cell counts as relaxed if no force is over 0.15 eV/Å. A learned potential proposes how the ions follow a strain or a field, and directions in which it slides are pinned. That can leave one cell's modulus a fifth too high. The moduli are Voigt's averages, an upper bound. Neighbours are counted within 1.32 times the cation's usual distance to its three nearest anions, and their means are over the cations. The mean bond length averages each kind of bond's median. The formation energy is from the elements' crystals and molecules, whose runs had their own cutoff and k-meshes, with no correction. The electrons' responses are plain r²SCAN's. The spectrum is of independent electrons on a finer mesh, with the empty bands raised by HSE06's shift. Tauc's line is fitted where α is 30,000 to 200,000 per cm, and no gap is given where it ends well below the cells' lowest transitions. The index is at 633 nm, from ε∞ in a finite field, with that spectrum's dispersion.", "check_against_measurements": {"summary": "Against measurements on dense films and bulk glasses of oxides and oxynitrides, this method's mean error, and its root-mean-square error in a change, were: density 1% low and 5% (45 cases); Young's modulus 18% low and 21% (29 cases); index 1% high and 3% (34 cases); dielectric constant κ 3% low and 37% (76 cases); Tauc gap 13% low and 23% (31 cases, and 1 with no value). Over amorphous materials of all sorts, they were 1% high and 2% for 50 bond lengths, and 1% high and 13% for 53 coordination numbers. No formation energy or thermal conductivity was compared.", "properties": {"density": {"bar": "met", "least_change_taken_as_resolved": "12%"}, "Young's modulus": {"bar": "missed, with an error in a change of 21% (23% among films), against a bar of 11% and 64% for predicting no change", "least_change_taken_as_resolved": "26%"}, "refractive index": {"bar": "missed, with an error in a change of 4.1% among films, against a bar of 3.5% and 19% for predicting no change", "least_change_taken_as_resolved": "7%"}, "dielectric constant κ": {"bar": "missed, with an error in a change of 37% (45% among films), against a bar of 15% and 90% for predicting no change", "least_change_taken_as_resolved": "57%"}, "Tauc gap": {"bar": "missed, with an error in a change of 23%, against a bar of 9% and 39% for predicting no change", "least_change_taken_as_resolved": "26%"}, "mean bond length": {"bar": "missed, with an error in a change of 2.7% among films, against a bar of 2% and 22% for predicting no change", "least_change_taken_as_resolved": "4%"}, "mean coordination number": {"bar": "missed, with an error in a change of 13% (15% among films), against a bar of 10% and 69% for predicting no change", "least_change_taken_as_resolved": "17%"}}}, "known_limit": "In the comparison with measurements, five of nine films with much La or Zr had a calculated κ of 1.6 to 1.8 times the measured one, though two of LaLuO₃ had a third too little. So a rise in κ that comes from adding either may not be real.", "atoms_in_the_cell": {"Al": 5, "La": 1, "O": 65, "Zr": 28}, "density_g_per_cm3": 5.182, "youngs_modulus_gpa": 131.25, "mean_coordination": 6.235, "mean_bond_length_angstrom": 2.1, "formation_energy_ev_per_atom": -3.602, "static_dielectric_constant": 20.92, "refractive_index": 2.114, "tauc_gap_ev": 5.389, "bulk_modulus_gpa": 122.456, "shear_modulus_gpa": 49.665, "electronic_dielectric_constant": 4.329, "hse06_gap_between_levels_at_gamma_ev": 5.199, "failures": [], "structure_from_the_learned_potential": {"cubic_cell_side_angstrom": 10.744, "positions_angstrom": {"Al": [[0.516, 9.846, 3.532], [5.77, 9.769, 7.356], [10.056, 0.949, 5.106], [3.121, 8.31, 2.318], [1.613, 4.426, 9.352]], "La": [[10.134, 6.615, 6.481]], "O": [[1.349, 4.822, 1.913], [4.443, 2.786, 6.452], [0.164, 5.485, 4.509], [9.47, 9.029, 6.233], [5.571, 1.194, 0.123], [7.579, 7.962, 2.565], [4.205, 6.964, 6.761], [7.314, 0.361, 1.64], [0.932, 0.332, 4.786], [2.859, 4.633, 5.417], [0.524, 7.913, 8.073], [6.703, 6.537, 0.03], [5.541, 5.262, 5.74], [9.325, 10.643, 3.856], [3.982, 5.944, 0.252], [8.432, 4.624, 0.217], [8.502, 9.74, 8.901], [5.998, 2.559, 4.078], [2.356, 9.647, 3.215], [4.6, 8.258, 3.743], [6.451, 8.727, 6.004], [9.826, 5.934, 1.972], [0.832, 5.742, 10.202], [10.705, 1.113, 8.663], [1.497, 10.022, 7.104], [6.728, 9.193, 0.016], [3.577, 0.998, 4.733], [7.365, 5.138, 3.356], [10.207, 4.243, 6.762], [0.546, 9.828, 9.922], [1.531, 7.988, 1.359], [9.258, 0.701, 0.187], [6.011, 0.462, 6.112], [9.377, 0.939, 6.694], [9.582, 7.613, 10.605], [6.15, 0.335, 8.522], [4.748, 0.156, 2.634], [2.508, 0.968, 0.596], [6.77, 9.991, 3.87], [10.439, 8.276, 3.709], [2.788, 6.644, 2.929], [3.924, 2.579, 2.221], [4.396, 8.542, 1.088], [10.608, 2.536, 1.296], [2.038, 7.358, 5.473], [8.144, 6.575, 8.051], [9.792, 2.576, 4.369], [7.773, 2.606, 8.982], [8.057, 6.855, 5.367], [5.171, 3.203, 8.79], [5.605, 5.665, 8.572], [7.927, 2.679, 2.452], [2.953, 7.946, 9.264], [7.687, 3.123, 6.384], [0.143, 3.405, 9.498], [5.945, 8.284, 8.441], [2.395, 5.028, 7.973], [3.109, 1.221, 8.485], [2.008, 2.722, 3.775], [4.016, 9.723, 6.674], [2.744, 3.61, 10.474], [5.74, 3.753, 0.775], [4.425, 4.872, 3.33], [0.484, 0.246, 2.107], [1.197, 2.355, 6.578]], "Zr": [[4.027, 3.188, 4.423], [5.962, 2.005, 2.012], [9.257, 1.181, 2.176], [0.703, 6.647, 2.966], [0.858, 7.836, 10.229], [2.513, 0.884, 6.564], [7.386, 0.307, 10.172], [8.234, 8.757, 4.632], [3.329, 4.699, 1.594], [3.846, 6.44, 4.726], [6.643, 4.375, 9.914], [4.746, 7.489, 10.088], [4.936, 10.142, 4.692], [4.207, 4.682, 7.362], [9.613, 2.682, 7.846], [10.437, 4.409, 0.642], [7.763, 3.52, 4.353], [6.247, 2.048, 7.301], [7.867, 6.114, 1.768], [10.31, 9.98, 7.884], [0.828, 3.701, 5.122], [3.876, 1.966, 10.079], [6.492, 6.816, 6.809], [2.546, 8.22, 7.212], [2.538, 0.943, 2.712], [7.968, 7.88, 9.582], [0.554, 0.997, 10.582], [6.144, 9.346, 1.998]]}}, "structure_relaxed_by_dft": {"cubic_cell_side_angstrom": 10.742, "positions_angstrom": {"Al": [[0.527, 9.832, 3.546], [5.754, 9.757, 7.354], [10.083, 0.957, 5.102], [3.12, 8.307, 2.31], [1.614, 4.459, 9.325]], "La": [[10.123, 6.63, 6.451]], "O": [[1.332, 4.775, 1.933], [4.405, 2.767, 6.471], [0.179, 5.507, 4.487], [9.466, 9.047, 6.227], [5.58, 1.231, 0.12], [7.567, 7.967, 2.556], [4.212, 6.955, 6.743], [7.29, 0.387, 1.636], [0.956, 0.325, 4.795], [2.85, 4.64, 5.432], [0.554, 7.883, 8.051], [6.704, 6.54, 0.012], [5.539, 5.234, 5.74], [9.344, 10.636, 3.864], [3.986, 5.936, 0.232], [8.401, 4.61, 0.235], [8.496, 9.749, 8.877], [5.995, 2.585, 4.094], [2.364, 9.631, 3.227], [4.6, 8.251, 3.728], [6.449, 8.734, 5.996], [9.811, 5.933, 1.952], [0.937, 5.751, 10.288], [10.646, 1.169, 8.783], [1.497, 10.041, 7.129], [6.723, 9.205, 0.003], [3.602, 0.997, 4.728], [7.397, 5.136, 3.376], [10.164, 4.252, 6.671], [0.569, 9.773, 9.866], [1.529, 8.018, 1.354], [9.285, 0.486, 0.273], [6.004, 0.464, 6.115], [9.442, 0.937, 6.703], [9.605, 7.588, 10.566], [6.108, 0.31, 8.534], [4.75, 0.161, 2.636], [2.545, 0.924, 0.621], [6.783, 10.012, 3.86], [10.426, 8.272, 3.695], [2.786, 6.636, 2.898], [3.91, 2.588, 2.241], [4.397, 8.546, 1.088], [10.54, 2.504, 1.169], [2.046, 7.378, 5.448], [8.157, 6.599, 8.035], [9.804, 2.568, 4.362], [7.758, 2.516, 9.026], [8.042, 6.858, 5.346], [5.146, 3.211, 8.81], [5.631, 5.658, 8.546], [7.924, 2.673, 2.481], [2.972, 7.963, 9.256], [7.682, 3.086, 6.424], [0.032, 3.635, 9.361], [5.943, 8.273, 8.426], [2.402, 5.103, 7.973], [3.1, 1.184, 8.484], [2.005, 2.704, 3.81], [4.01, 9.719, 6.66], [2.689, 3.572, 10.446], [5.723, 3.785, 0.821], [4.411, 4.879, 3.335], [0.507, 0.258, 2.135], [1.179, 2.36, 6.605]], "Zr": [[4.024, 3.197, 4.435], [5.955, 2.021, 2.028], [9.242, 1.167, 2.179], [0.696, 6.645, 2.929], [0.899, 7.795, 10.2], [2.516, 0.894, 6.552], [7.4, 0.345, 10.162], [8.233, 8.764, 4.615], [3.317, 4.693, 1.581], [3.837, 6.447, 4.712], [6.621, 4.381, 9.936], [4.758, 7.506, 10.089], [4.945, 10.131, 4.689], [4.209, 4.689, 7.361], [9.611, 2.707, 7.845], [10.422, 4.409, 0.606], [7.776, 3.521, 4.385], [6.223, 2.026, 7.327], [7.851, 6.111, 1.772], [10.303, 10.014, 7.876], [0.833, 3.732, 5.135], [3.86, 1.936, 10.069], [6.493, 6.812, 6.796], [2.539, 8.219, 7.203], [2.559, 0.937, 2.746], [7.977, 7.894, 9.573], [0.579, 0.844, 10.652], [6.141, 9.362, 1.987]]}}, "run_times": ["melt and quench on the learned potential PET-MAD-S 1.6 (with VASP's single points, to correct its pressure), 6 runs (99 to 101 atoms): 8,147 to 8,741 s each on 4 vCPUs (AMD EPYC).", "r²SCAN+rVV10 relaxation in VASP, 6 runs (99 to 101 atoms): 379 to 1,532 s each on 16 vCPUs (AMD EPYC, Intel Xeon).", "r²SCAN response to a field in VASP, 4 runs (99 to 101 atoms): 1,450 to 3,609 s each on 16 vCPUs (AMD EPYC, Intel Xeon).", "r²SCAN+rVV10 force constants in VASP, 4 runs (99 to 101 atoms): 672 to 818 s each on 16 vCPUs (AMD EPYC, Intel Xeon).", "r²SCAN+rVV10 elastic constants in VASP, 6 runs (99 to 101 atoms): 832 to 1,576 s each on 16 vCPUs (AMD EPYC, Intel Xeon).", "HSE06 levels in VASP, 4 runs (99 to 101 atoms): 271 to 395 s each on 16 vCPUs (AMD EPYC, Intel Xeon).", "r²SCAN optical spectrum in VASP, 4 runs (99 to 101 atoms): 804 to 1,600 s each on 16 vCPUs (AMD EPYC, Intel Xeon)."]}